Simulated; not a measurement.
{"formula": "AgAlBr3Cl", "space_group": "P1", "property": "electric field gradients and quadrupole couplings", "method": {"name": "r²SCAN+rVV10", "program": "dft", "known_error": "In our tests on 74 crystals, 83 quadrupole couplings of various elements lay typically 10% from the measured ones, and within 25% four times in five, though small ones can be far off."}, "notes": ["The gradients are for atoms at rest. Vzz is the tensor's principal value of largest size. A coupling is the size of eQVzz/h, for the isotope's tabulated quadrupole moment Q (Stone, IAEA, INDC(NDS)-0833, 2021). A site's number counts its element's sites in the structure's order.", "The remaining notes are on the crystal's structure and ground state.", "r²SCAN+rVV10 puts Cu's and Ag's filled d levels too high, so such a compound's gap is typically 1 to 2 eV too narrow, and can close."], "caution": "Some of these results are doubtful; see the notes after them.", "structure": {"cell": {"a": 5.784, "b": 5.811, "c": 6.681, "alpha": 115.11, "beta": 114.23, "gamma": 92.19}, "sites": [["Ag", "1a", 0, 0, 0], ["Al", "1a", 0.7594, 0.2515, 0.5062], ["Br", "1a", 0.143, 0.5859, 0.7521], ["Br", "1a", 0.4401, 0.3944, 0.2753], ["Br", "1a", 0.613, 0.1591, 0.7452], ["Cl", "1a", 0.8384, 0.9053, 0.2773]], "relaxed_in": "r²SCAN+rVV10", "starting_structure": "a calculated one from the Open Quantum Materials Database"}, "values": {"sites": {"Ag": {"Vzz_1e21_V_per_m2": -2.01, "asymmetry": 0.52}, "Al": {"Vzz_1e21_V_per_m2": -0.5, "asymmetry": 0.65, "isotope": "27Al", "quadrupole_coupling_size_MHz": 1.77, "highest_NQR_line_MHz": 0.497}, "Br1": {"Vzz_1e21_V_per_m2": 23.3, "asymmetry": 0.9, "isotope": "79Br", "quadrupole_coupling_size_MHz": 174, "highest_NQR_line_MHz": 98.0}, "Br2": {"Vzz_1e21_V_per_m2": 24.5, "asymmetry": 0.8, "isotope": "79Br", "quadrupole_coupling_size_MHz": 183, "highest_NQR_line_MHz": 101}, "Br3": {"Vzz_1e21_V_per_m2": 23.6, "asymmetry": 0.9, "isotope": "79Br", "quadrupole_coupling_size_MHz": 176, "highest_NQR_line_MHz": 99.3}, "Cl": {"Vzz_1e21_V_per_m2": 11.2, "asymmetry": 0.65, "Vzz_axis": "towards a neighbouring Al", "isotope": "35Cl", "quadrupole_coupling_size_MHz": 22.2, "highest_NQR_line_MHz": 11.8}}}, "ground_state": {"method": "r²SCAN+rVV10", "program": "dft", "energy_above_hull_meV_per_atom": 12, "magnetic_order": "none"}, "notes_on_the_results": {"notes": ["By Löwdin's projections, Cl's p orbital along the axis of Vzz holds 1.70 electrons, and the two across it 1.89 each on average. These counts move charge from anions to cations, so they compare only between sites with like neighbours, and to about 0.03 electron. In our tests an imbalance of under 0.2 electron followed the gradient poorly.", "Where the asymmetry is near 1, Vzz's sign and axis say little."]}, "run_times": {"this_property": ["r²SCAN+rVV10 single point with electric field gradients (6 atoms, 280 k-points): 9 s on 16 vCPUs (Intel Xeon).", "r²SCAN+rVV10 single point (6 atoms, 280 k-points): 16 s on 16 vCPUs (Intel Xeon).", "Together these used 6.7 vCPU-minutes."]}}